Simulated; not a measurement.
{"formula": "Li4MnH6", "space_group": "Im-3m", "property": "orbital make-up of the electronic states", "method": {"name": "r²SCAN, with Löwdin's projections of the states", "program": "our DFT code", "known_error": "In our tests on 61 crystals, our DFT code and VASP agreed within 0.05 eV on a centre and 1 point on a share nine times in ten, but another choice of orbitals often changes a share by 10 to 60% of itself, and typically moves a centre by 0.1 eV, or by 0.3 for an early metal's d and 0.7 for a metal's p."}, "notes": ["Our DFT code projects the states on free atoms' orbitals, made orthogonal by Löwdin's method, and our own script averages over energy, so counts and shares are approximate.", "A shell's centre is the mean energy of the middle 80% of its filled states, over all its element's atoms, and its marks are the means around their 10% and 90% points. Its count includes its share of the bonds, so a formally empty shell has one too.", "Energies are from the valence-band top, and states are counted down to −12 eV. A shell may have gaps between its marks, so its centre is a mean and needn't be a level. Weight in a distant band can pull a mark far out, and the centre too.", "The shares of the highest filled and the lowest empty state are means over any states that are degenerate with them. Those within 0.3 eV can differ, since a flatter band nearby can outweigh that state.", "The rest of the states lies in shells that aren't named, such as most elements' outer s, or in no orbital, as between the atoms. Most metals' empty p shells aren't projected on, so their neighbours' counts and shares take in part of that weight.", "The remaining notes are on the crystal's structure and ground state.", "r²SCAN can choose the wrong magnetic order, or give one to a crystal that really has none."], "caution": "The crystal's structure or ground state is in some doubt; see the notes after the results.", "values": {"filled_shells": {"Mn 3d": {"electrons_per_atom": 6.2, "centre_eV": -1.39, "lower_mark_eV": -4.0, "upper_mark_eV": -0.1}, "H 1s": {"electrons_per_atom": 1.4, "centre_eV": -4.12, "lower_mark_eV": -6.4, "upper_mark_eV": -3.3}}, "shares_within_0.3_eV_of_the_valence_band_top_percent": {"Mn 3d": 88, "H 1s": 1, "the rest": 10}, "shares_within_0.3_eV_of_the_conduction_band_bottom_percent": {"Mn 3d": 81, "H 1s": 1, "the rest": 18}, "shares_of_the_highest_filled_state_percent": {"Mn 3d": 90, "H 1s": 2, "the rest": 8}, "shares_of_the_lowest_empty_state_percent": {"Mn 3d": 77, "H 1s": 1, "the rest": 22}}, "structure": {"cell": {"a": 5.844}, "sites": [["Li", "8c", 0.25, 0.25, 0.25], ["Mn", "2a", 0, 0, 0], ["H", "12e", 0.283, 0, 0]], "relaxed_in": "r²SCAN", "starting_structure": "a calculated one, made by putting other elements into a structure from the Materials Project or the Crystallography Open Database and relaxing it with the learned potential PET-OMat"}, "ground_state": {"method": "r²SCAN", "program": "our DFT code", "energy_above_hull_meV_per_atom": 43, "magnetic_order": "antiferromagnetic", "kind_of_order_is_decided_in_this_method": false}, "notes_on_the_results": {"notes": ["The remaining notes are on the crystal's structure and ground state.", "The magnetic order is undecided, since the lowest states are too close to rank with confidence.", "The gap depends on the order: in r²SCAN and on the same k-points, another state, with a net moment of 1.0 μB per formula unit, has a gap that is 0.11 eV narrower.", "In its magnetic order, a distortion strains the crystal by up to 1.3% and shifts atoms by up to 0.04 Å, which is averaged out in the structure that is given.", "Without a U, the gap in r²SCAN of a compound with moments on an open d shell can be several times too narrow."]}, "run_times": {"this_property": ["Our DFT code, r²SCAN single point with density of states (22 atoms, 144 k-points, 1,008-point k-mesh for the density of states, spin-polarised): 19 s on 16 vCPUs (Intel Xeon)."]}}